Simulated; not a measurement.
{"formula": "Cu2CdGeS4", "space_group": "Pmn2_1", "property": "relaxed structure and ground state", "method": {"name": "r²SCAN-L", "program": "VASP 6.6.1", "in_general": "The crystal is relaxed with density functional theory in VASP, a plane-wave PAW code, using r²SCAN-L, a meta-GGA functional that takes the density's Laplacian in place of the orbitals' kinetic energy, with spin. DFT starts from a learned potential's guess (PET-MAD or PET-OMat) where that lies near the starting structure, and from the starting structure too where the guess goes far. A few collinear magnetic orders are tried wherever a moment survives, and the relaxation keeps the starting symmetry unless such an order lowers it. All this is at 0 K, for perfectly ordered crystals, without zero-point energy, spin–orbit coupling, a Hubbard U or long-range dispersion forces. VASP gives the energies, forces and stresses, and our own optimiser moves the atoms and the cell, with the stress corrected for the finite cutoff. With moments it converges badly in VASP at these settings. In our tests on 16 small magnets a tenth of its runs failed, and only four crystals had a result after four or more hours on 16 CPUs. Four elements that it doesn't take here converged in it to energies that seem too low by over 0.1 eV per atom, and a compound could do the same.", "caveats": ["In our tests this functional took one or more elements, which it isn't run on, to energies that seem too low by over 0.1 eV per atom. A compound could do the same."]}, "structure": {"cell": {"a": 7.723, "b": 6.56, "c": 6.311}, "sites": [["Cu", "4b", 0.2475, 0.1736, 0], ["Cd", "2a", 0, 0.3433, 0.4955], ["Ge", "2a", 0, 0.6781, 0.9945], ["S", "2a", 0, 0.3462, 0.9004], ["S", "2a", 0, 0.7058, 0.351], ["S", "4b", 0.2304, 0.8456, 0.8627]], "relaxed_in": "r²SCAN-L", "starting_structure": "a measured one from the Crystallography Open Database", "before_relaxation": {"space_group": "Pmn2_1", "cell": {"a": 7.692, "b": 6.555, "c": 6.299}, "sites": [["Cu", "4b", 0.248, 0.176, 0], ["Cd", "2a", 0, 0.348, 0.495], ["Ge", "2a", 0, 0.679, 0.99], ["S", "2a", 0, 0.351, 0.894], ["S", "2a", 0, 0.699, 0.338], ["S", "4b", 0.226, 0.844, 0.859]]}}, "values": {"volume_Å3_per_atom": 19.98, "density_g_per_cm3": 4.57, "formation_energy_eV_per_atom": -0.49, "band_gap_eV": 0.58, "least_direct_gap_eV": 0.58, "magnetic_order": "none"}, "measured": ["Measured at an unlisted temperature: a = 7.692 Å, b = 6.555 Å and c = 6.299 Å (Parthé et al., Acta Crystallographica B 25, 1164, 1969; COD 2107119). The relaxed volume is 0.7% larger. In the measured cell, the relaxed fractional coordinates put every atom within 0.08 Å of its measured place."], "notes_on_the_results": {"notes": ["Relaxed Cu₂CdGeS₄: space group Pmn2_1, 16 atoms in the primitive cell, 19.98 Å³ per atom, 4.57 g/cm³", "Neighbours: Cu has 4 S (2 at 2.30, 1 at 2.31 and 1 at 2.32 Å) [CuS₄ tetrahedron, angles 102 to 115°]. Cd has 4 S (1 at 2.55 and 3 at 2.56 Å) [CdS₄ tetrahedron]. Ge has 4 S (2 at 2.25 and 2 at 2.26 Å) [GeS₄ tetrahedron, angles 104 to 112°]. S1 has 1 Ge at 2.26 Å, 2 Cu at 2.31 Å and 1 Cd at 2.56 Å. S2 has 1 Ge at 2.26 Å, 2 Cu at 2.30 Å and 1 Cd at 2.55 Å. S3 has 1 Ge at 2.25 Å, 2 Cu at 2.30 and 2.32 Å and 1 Cd at 2.56 Å. The shortest Cu–Cd distance is 3.72 Å, Cu–Ge 3.77 Å, Cu–Cu 3.82 Å and Cd–Ge 3.84 Å.", "Formation energy: −0.490 eV per atom, from fcc Cu (space group Fm-3m), hcp Cd (space group P6_3/mmc), Ge (space group Fd-3m) and orthorhombic S₈ (space group Fddd).", "Magnetism: no moments survive from a start with parallel spins.", "Band gap (r²SCAN-L): 0.58 eV, direct, at Γ."]}, "run_times": {"this_calculation": ["VASP, r²SCAN-L single point (16 atoms, 3×3×3 k-mesh, spin-polarised, light settings): 7.3 min on 4 vCPUs (AMD EPYC).", "VASP, r²SCAN-L single point, 2 runs (16 atoms): 3.4 min (72 k-points) and 4.5 min (64 k-points) on 16 vCPUs (AMD EPYC).", "The learned potential PET-OMat, finite-difference Hessian to precondition DFT's relaxation (16 atoms): 8 s on 4 vCPUs (Intel Xeon).", "VASP, r²SCAN-L relaxation (16 atoms, 36 k-points, 3 steps): 8.4 min on 16 vCPUs (AMD EPYC).", "VASP, r²SCAN-L single point with band energies (16 atoms, 72 k-points, bands at 99 k-points): 8.1 min on 16 vCPUs (AMD EPYC).", "Together these used 7.0 vCPU-hours."]}}